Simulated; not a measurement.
{"formula": "TlHg2AlCl4", "space_group": "P1", "property": "band gap", "method": {"name": "HSE06, without phonons or spin–orbit coupling, but for the values that name the coupling", "program": "dft", "known_error": "In our tests on ten halides of Tl or Pb, HSE06 without spin–orbit coupling missed the measured gap by 0.3 eV on average, either way."}, "notes": ["HSE06's band edges were sought on its k-mesh, at points where the ground state's bands lie at or near their edges, and where its own levels pointed to a narrower gap. So a place that symmetry doesn't fix is usually taken from those bands, and is only rough.", "The change that spin–orbit coupling makes to the gap is from HSE06 made self-consistent with it.", "In our tests on five halides of Tl or Pb, HSE06's gap with the coupling was 0.4 to 1.0 eV narrower than the measured one.", "Coordinates of k are in the reciprocal axes of the conventional cell."], "caution": "The crystal's structure or ground state is in some doubt; see the notes after the results.", "structure": {"cell": {"a": 5.91, "b": 6.507, "c": 6.348, "alpha": 96.42, "beta": 95.95, "gamma": 108.6}, "sites": [["Tl", "1a", 0, 0, 0], ["Hg", "1a", 0.3062, 0.509, 0.1478], ["Hg", "1a", 0.8594, 0.6277, 0.3089], ["Al", "1a", 0.4838, 0.1145, 0.5719], ["Cl", "1a", 0.5595, 0.0733, 0.2469], ["Cl", "1a", 0.449, -0.1825, 0.7024], ["Cl", "1a", 0.7521, 0.3849, 0.7746], ["Cl", "1a", 1.1479, 0.1777, 0.5518]], "relaxed_in": "r²SCAN+rVV10", "starting_structure": "a calculated one from the Alexandria database"}, "values": {"band_gap_eV": 2.07, "gap_type": "indirect", "valence_top_at": "zone-boundary point k = (0, 0.5, 0)", "conduction_bottom_at": "near k = (0.18, 0.25, 0.31)", "least_direct_gap_eV": 2.48, "least_direct_gap_at": "near k = (0.07, 0.34, 0.26)", "band_gap_with_spin_orbit_eV": 1.83, "least_direct_gap_with_spin_orbit_eV": 2.2}, "ground_state": {"method": "r²SCAN+rVV10", "program": "dft", "energy_above_hull_meV_per_atom": 74, "band_gap_eV": 1.97, "band_gap_with_spin_orbit_eV": 1.7, "magnetic_order": "none"}, "notes_on_the_results": {"notes": ["The remaining notes are on the crystal's structure and ground state.", "The crystal's relaxation moved far from the starting structure."]}, "run_times": {"this_property": ["HSE06 single point with band energies, 2 runs (8 atoms): 13 s (18 k-points, bands at 2 k-points) and 20 s (48 k-points, bands at 6 k-points) on 16 vCPUs (Intel Xeon).", "HSE06+SOC single point with band energies (8 atoms, 18 k-points, bands at 2 k-points): 96 s on 16 vCPUs (Intel Xeon).", "Together these used 34 vCPU-minutes."]}}